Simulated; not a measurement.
{"formula": "La2Cu2GeSi", "space_group": "P-6m2", "property": "orbital make-up of the electronic states", "method": {"name": "r²SCAN, with Löwdin's projections of the states", "program": "our DFT code", "known_error": "In our tests on 61 crystals, our DFT code and VASP agreed within 0.05 eV on a centre and 1 point on a share nine times in ten, but another choice of orbitals often changes a share by 10 to 60% of itself, and typically moves a centre by 0.1 eV, or by 0.3 for an early metal's d and 0.7 for a metal's p."}, "notes": ["Our DFT code projects the states on free atoms' orbitals, made orthogonal by Löwdin's method, and our own script averages over energy, so counts and shares are approximate.", "A shell's centre is the mean energy of the middle 80% of its filled states, over all its element's atoms, and its marks are the means around their 10% and 90% points. Its count includes its share of the bonds, so a formally empty shell has one too.", "Energies are from the Fermi level, and states are counted down to −12 eV, or −17 for La 5d, Ge 4s, Ge 4p and Si 3p. A shell may have gaps between its marks, so its centre is a mean and needn't be a level. Weight in a distant band can pull a mark far out, and the centre too.", "Densities of states are of both spins, and are converged to about 5%, except beside narrow peaks and in dips. Those at the Fermi level are averaged over about 0.1 eV, so beside a steep edge they take in its tail.", "The rest of the states lies in shells that aren't named, such as most elements' outer s, or in no orbital, as between the atoms. Most metals' empty p shells aren't projected on, so their neighbours' counts and shares take in part of that weight.", "The d shell of La is wide enough to take in part of the neighbours' states, so its weight in the filled states and at the Fermi level can be too high.", "The f shell of La is empty in the free atom, so its count is mixed in from other states, and its weight in the filled states and at the Fermi level depends much on the projection."], "values": {"filled_shells": {"La 5d": {"electrons_per_atom": 2.0, "centre_eV": -2.51, "lower_mark_eV": -7.0, "upper_mark_eV": -0.7}, "La 4f": {"electrons_per_atom": 0.2, "centre_eV": -1.71, "lower_mark_eV": -4.6, "upper_mark_eV": -0.5}, "Cu 3d": {"electrons_per_atom": 9.7, "centre_eV": -3.33, "lower_mark_eV": -3.9, "upper_mark_eV": -2.5}, "Ge 4s": {"electrons_per_atom": 1.4, "centre_eV": -8.51, "lower_mark_eV": -9.1, "upper_mark_eV": -5.1}, "Ge 4p": {"electrons_per_atom": 3.3, "centre_eV": -2.15, "lower_mark_eV": -4.4, "upper_mark_eV": -0.7}, "Si 3p": {"electrons_per_atom": 3.3, "centre_eV": -2.15, "lower_mark_eV": -4.4, "upper_mark_eV": -0.7}}, "states_at_the_fermi_level_per_eV_per_atom": 0.24, "mean_states_per_eV_per_atom_in_ranges_from_the_fermi_level": {"−1.5 to 0 eV": 0.63, "−0.3 to 0 eV": 0.14, "0 to 0.3 eV": 0.8, "0 to 1.5 eV": 0.46}, "shares_at_the_fermi_level_percent": {"La 5d": 62, "Ge 4p": 10, "Si 3p": 8, "Cu 3d": 7, "La 4f": 3, "the rest": 11}, "states_at_the_fermi_level_per_eV_per_atom_of_its_element": {"La 5d": 0.45, "La 4f": 0.024, "Cu 3d": 0.048, "Ge 4s": 0.002, "Ge 4p": 0.14, "Si 3p": 0.11}}, "structure": {"cell": {"a": 4.265, "c": 8.297}, "sites": [["La", "2g", 0, 0, 0.2489], ["Cu", "1c", "1/3", "2/3", 0], ["Cu", "1f", "2/3", "1/3", 0.5], ["Ge", "1d", "1/3", "2/3", 0.5], ["Si", "1e", "2/3", "1/3", 0]], "relaxed_in": "r²SCAN", "starting_structure": "a calculated one from the Open Quantum Materials Database"}, "ground_state": {"method": "r²SCAN", "program": "our DFT code", "energy_above_hull_meV_per_atom": 2, "magnetic_order": "none"}, "notes_on_the_results": {"notes": ["Within 1.5 eV of the Fermi level the density of states, per eV and atom and averaged over about 0.1 eV, is highest (1.37) at −0.85 eV. It stays above half of that from −1.18 to −0.63 eV. Within 1.5 eV of the Fermi level it is lowest (0.12) at −0.20 eV."]}, "run_times": {"this_property": ["Our DFT code, r²SCAN single point with density of states (6 atoms, 500 k-points, 2,592-point k-mesh for the density of states): 46 s on 4 vCPUs (AMD EPYC)."]}}